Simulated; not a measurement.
{"formula": "CsYCoBr6", "space_group": "C2", "property": "band gap", "method": {"name": "HSE06, without phonons or spin–orbit coupling", "program": "dft", "known_error": "In our tests on 44 magnetic insulators of 3d metals, HSE06 missed the measured gap, mostly an edge of absorption, by 0.7 eV on average, and was usually too wide."}, "notes": ["The least direct gap is taken within one spin.", "Excitations within a partly filled d shell can absorb light far below this gap.", "Coordinates of k are in the reciprocal axes of the conventional cell.", "The remaining notes are on the crystal's structure and ground state.", "The crystal's structure is within 0.1 Å of space group P312.", "r²SCAN+U+rVV10 can choose the wrong magnetic order, or give one to a crystal that really has none.", "With a U, an order of the d orbitals can distort a crystal far more than it really does."], "caution": "The crystal's structure or ground state is in some doubt; see the notes after the results.", "structure": {"cell": {"a": 6.926, "b": 12.06, "c": 8.101, "beta": 90.01}, "sites": [["Cs", "2a", 0, 0, 0], ["Y", "2b", 0, 0.6662, 0.5], ["Co", "2b", 0, 0.3335, 0.5], ["Br", "4c", 0.1299, 0.4906, 0.3059], ["Br", "4c", 0.1666, 0.1867, 0.3093], ["Br", "4c", 0.1956, 0.8222, 0.3085]], "relaxed_in": "r²SCAN+U+rVV10 (U = 2.3 eV on Co)", "starting_structure": "a calculated one from the Alexandria database"}, "values": {"band_gap_eV": 3.93, "gap_type": "between opposite spins", "valence_top_at": "Γ", "conduction_bottom_at": "zone-boundary point k = (0, 1, 0)", "least_direct_gap_eV": 4.13, "least_direct_gap_at": "Γ", "sizes_of_the_largest_moments_within_atomic_spheres_μB": {"Co": 2.69}}, "ground_state": {"method": "r²SCAN+U+rVV10", "program": "dft", "energy_above_hull_meV_per_atom": 56, "band_gap_eV": 2.99, "magnetic_order": "ferromagnetic", "kind_of_order_is_decided_in_this_method": false}, "notes_on_the_results": {"notes": ["The valence top is in the majority spin, and the conduction bottom in the other.", "The remaining notes are on the crystal's structure and ground state.", "The crystal's relaxation began in space group P312 with 9 atoms in the primitive cell, and didn't keep that symmetry.", "The magnetic order is undecided, since the lowest states are too close to rank with confidence.", "The gap depends on the order: in r²SCAN+U+rVV10 and on the same k-points, another state, with opposed spins and no net moment, has a gap that is 0.07 eV wider."]}, "run_times": {"this_property": ["HSE06 single point with band energies (9 atoms, 3×3×3 k-mesh, bands at 6 k-points, spin-polarised): 30 s on 16 vCPUs (AMD EPYC)."]}}